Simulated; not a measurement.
{"property": "the formation energy and dipole of a step, from a vicinal face", "crystal": "RuAl, in the B2 structure", "terrace": "(110)", "step": "the step along [1-10]", "vicinal_face": "(2 2 -1)", "PBEsol_sizes_ang": {"terraces' width": 5.96, "step's period": 4.21, "step's height": 2.11}, "series": ["The step along [1-10] on RuAl(110), by the terraces' width", "The step along [1-10] between (110) terraces, on the (2 2 -1) faces of B2 crystals, by the crystal"], "method": "Plane-wave PAW DFT in VASP 6.6.1, in r²SCAN+rVV10, PBEsol, RPBE and LDA, with the datasets Al and Ru (made for PBE), a cutoff of 400 eV and 0.3 eV of first-order Methfessel–Paxton smearing, from which the energies are extrapolated to none. In rVV10, b is 11.95. PBEsol relaxed the atoms, keeping their symmetry, until no force passed 0.009 eV/Å, with rough real-space projectors and 32 k-points in the whole zone. Each method's energy is a single point on that structure, stretched to the method's own bulk lattice, on 153 k-points in PBEsol and as dense a mesh in the others. Each slab's energy includes a small correction for the truncation of its Ewald sum. The runs have no spin. There is no spin–orbit, zero-point or thermal term. No reconstruction was tried, though some real faces and edges have one.", "definitions": "A vicinal face is a regular staircase of terraces and steps, each one layer high. The step's energy is the face's energy less that of its terraces, for each period or length of step, so it includes the steps' interaction at this spacing. The terraces' part is read from a straight line through the energies of relaxed flat slabs of 4 to 12 layers, whose single points have 874 k-points, at as many Ru atoms for the area projected on the terrace. That fit, and the mean that gives the terrace's work function, weight the thicker slabs more. The edge can end at different rows of atoms, and 2 such endings are given, from the lowest in PBEsol up. No edge with partly filled rows or swapped atoms was tried. An edge with more or less Al has an energy that depends on the chemical potentials. It's given midway between the limits that the pure elements set at 0 K, and at each limit, though other compounds may narrow that range. The dipole is the fall in the work function from the flat terrace's, times the face's area for each period of step and the vacuum's permittivity, and is positive with its positive end outward. Each slab was cut from the bulk crystal with a centre of inversion, so that its two faces are alike, and no atom is held. Lengths are in Å, and atoms are listed from the outermost in. Neighbours are those within 3.09 Å as cut. An atom's move and the mean change in its distances to them are from the slab as cut. Its d centre is the mean energy of its filled d states, relative to the Fermi level.", "known_errors": "This method missed our check against 13 measured step energies, some of which are free energies at high temperature. r²SCAN+rVV10's median error was 17% (PBEsol 11%, LDA 14%, RPBE 41%), within our mark of 20%, but only 61% of clearly different pairs came in the right order, where we asked for 80%. Its eight values on Cu, Ag, Pt and Pb were all within 20%, and two on TiN(100) within 31%. On Nb(110) it was five times the measured value, whose surface probably held oxygen. Its dipoles were 28% under the measured one on Cu(111), and 76% under on Pt(111). In PBEsol tests, steps' energies on Cu(111), Cu(100), Ru(0001), Mo(110) and Ir(111) stayed within ±1.5% in slabs 16 to 24 Å thick. Al's were up to 17% higher at 18 Å than at 24 Å with a denser k-mesh and wider smearing, and their dipoles were up to 3.5 times as large, or of the other sign. From 24 to 36 Å, four of Al's then stayed within ±3%, though their dipoles still moved by 10 to 28%. One on Ir(110) varied by ±9% from 18 to 30 Å, one on Pb(100) by ±10% from 18 to 24 Å, and one on Pb(111) by ±13% from 18 to 36 Å. On wide terraces of Cu and Ag, a k-mesh 1.7 times as dense each way moved them by 1 to 3%. Relaxing in each method moved those on Cu, Ru, Mo and TiN(100) by at most 0.5%. None of 13 steps found a lower structure when shaken in a cell twice as long.", "endings": [{"ending": "the first, in which the atom with fewest neighbours is Al, with 7, and each period has 0.5 more Al atoms than the crystal and its terraces would have", "step_energy_meV_per_period": {"r²SCAN+rVV10": 244, "PBEsol": 190, "RPBE": 202, "LDA": 150}, "step_energy_meV_per_ang": {"r²SCAN+rVV10": 57.9, "PBEsol": 45.2, "RPBE": 47.2, "LDA": 35.8}, "agreement": "The methods agree on its sign, and their range is 48% of their mean.", "step_energy_at_the_Ru-rich_limit_meV_per_period": {"r²SCAN+rVV10": 594, "PBEsol": 497, "RPBE": 516, "LDA": 464}, "step_energy_at_the_Al-rich_limit_meV_per_period": {"r²SCAN+rVV10": -106, "PBEsol": -117, "RPBE": -113, "LDA": -164}, "changes_in_PBEsol's_energy_per_period_in_numerical_checks": {"a slab about 13 Å thick in place of 18": "+15 meV (8%)", "a k-mesh about 1.25 times as coarse each way": "+1 meV (0%)", "the two flat slabs of the nearest thicknesses in place of the line through all": "-2 meV (1%)"}, "trial_with_spin": "In r²SCAN+rVV10, on the relaxation's k-mesh and begun with 1 μB on each transition-metal atom, the thinner slab kept no moment over 0.05 μB.", "vicinal_face's_surface_energy_J_per_m2": {"r²SCAN+rVV10": 2.702, "PBEsol": 2.499, "RPBE": 2.064, "LDA": 2.573}, "vicinal_face's_work_function_eV": {"r²SCAN+rVV10": 4.7, "PBEsol": 4.65, "RPBE": 4.47, "LDA": 4.82}, "step_dipole_debye_per_period": {"r²SCAN+rVV10": 0.09, "PBEsol": 0.107, "RPBE": 0.08, "LDA": 0.121}, "change_in_PBEsol's_dipole_on_the_thinner_slab": "-0.002 debye (2%)", "in_PBEsol": {"missing_neighbours_per_period_beyond_the_terraces'": 4.0, "fall_in_the_step's_energy_by_relaxation_meV_per_period": 84, "slab": {"face": "(2 2 -1)", "atoms": {"Al": 18, "Ru": 17}, "thickness_in_the_terrace's_layers": 8.5, "cell_ang": [[4.211, 0.0, 0.0], [2.105, 6.316, 0.0], [0.0, 0.0, 28.9]], "upper_face's_atoms_that_lack_neighbours": ["Al at 4.21 4.86 22.73; 7 neighbours; moved by +0.00 -0.06 -0.15; bonds -2.6%", "Ru at 2.11 3.48 22.34; 9 neighbours; moved by +0.00 -0.03 -0.05; bonds -0.9%; d centre -1.84 eV", "Al at 4.21 2.11 21.88; 10 neighbours; moved by +0.00 +0.01 -0.01; bonds -0.6%", "Ru at 2.11 0.72 21.45; 11 neighbours; moved by +0.00 +0.01 +0.05; bonds +0.1%; d centre -1.96 eV", "Al at 2.11 5.61 20.91; 13 neighbours; moved by +0.00 -0.01 +0.01; bonds -0.4%"]}}}, {"ending": "the second, in which the atom with fewest neighbours is Ru, with 7, and each period has 0.5 fewer Al atoms than the crystal and its terraces would have", "step_energy_meV_per_period": {"r²SCAN+rVV10": 1707, "PBEsol": 1673, "RPBE": 1459, "LDA": 1725}, "step_energy_meV_per_ang": {"r²SCAN+rVV10": 404.9, "PBEsol": 397.2, "RPBE": 341.7, "LDA": 411.9}, "agreement": "The methods agree on its sign, and their range is 16% of their mean.", "step_energy_at_the_Ru-rich_limit_meV_per_period": {"r²SCAN+rVV10": 1356, "PBEsol": 1366, "RPBE": 1145, "LDA": 1411}, "step_energy_at_the_Al-rich_limit_meV_per_period": {"r²SCAN+rVV10": 2057, "PBEsol": 1980, "RPBE": 1774, "LDA": 2039}, "changes_in_PBEsol's_energy_per_period_in_numerical_checks": {"a slab about 13 Å thick in place of 18": "+2 meV (0%)", "a k-mesh about 1.25 times as coarse each way": "-2 meV (0%)", "the two flat slabs of the nearest thicknesses in place of the line through all": "-6 meV (0%)"}, "trial_with_spin": "In r²SCAN+rVV10, on the relaxation's k-mesh and begun with 1 μB on each transition-metal atom, the thinner slab kept up to 1.51 μB on an atom, and changed in energy by -182 meV for each period of step, with its terrace and all that lies beneath.", "vicinal_face's_surface_energy_J_per_m2": {"r²SCAN+rVV10": 3.581, "PBEsol": 3.392, "RPBE": 2.801, "LDA": 3.532}, "vicinal_face's_work_function_eV": {"r²SCAN+rVV10": 4.83, "PBEsol": 4.79, "RPBE": 4.56, "LDA": 5.0}, "step_dipole_debye_per_period": {"r²SCAN+rVV10": 0.001, "PBEsol": 0.007, "RPBE": 0.011, "LDA": -0.004}, "change_in_PBEsol's_dipole_on_the_thinner_slab": "+0.000 debye", "in_PBEsol": {"missing_neighbours_per_period_beyond_the_terraces'": 4.0, "fall_in_the_step's_energy_by_relaxation_meV_per_period": 284, "slab": {"face": "(2 2 -1)", "atoms": {"Ru": 18, "Al": 17}, "thickness_in_the_terrace's_layers": 9.0, "cell_ang": [[4.211, 0.0, 0.0], [2.105, 6.316, 0.0], [0.0, 0.0, 28.9]], "upper_face's_atoms_that_lack_neighbours": ["Ru at 2.11 4.80 22.56; 7 neighbours; moved by +0.00 -0.11 -0.33; bonds -5.6%; d centre -1.97 eV", "Al at 4.21 3.38 22.39; 9 neighbours; moved by +0.00 -0.13 +0.00; bonds -0.8%", "Ru at 2.11 2.14 21.84; 10 neighbours; moved by +0.00 +0.04 -0.05; bonds -1.9%; d centre -2.05 eV", "Al at 4.21 0.77 21.38; 11 neighbours; moved by +0.00 +0.07 -0.02; bonds -0.7%", "Ru at 4.21 5.61 21.15; 13 neighbours; moved by +0.00 -0.01 +0.25; bonds +1.0%; d centre -2.40 eV"]}}}], "terrace's_surface_energy_J_per_m2": {"r²SCAN+rVV10": 2.71, "PBEsol": 2.529, "RPBE": 2.064, "LDA": 2.632}, "terrace's_work_function_eV": {"r²SCAN+rVV10": 4.83, "PBEsol": 4.8, "RPBE": 4.58, "LDA": 4.99}, "crystal's_formation_energy_eV_per_formula_unit": {"r²SCAN+rVV10": -1.4, "PBEsol": -1.23, "RPBE": -1.26, "LDA": -1.26}, "bulk_lattices_ang": {"r²SCAN+rVV10": {"a": 2.981}, "PBEsol": {"a": 2.978}, "RPBE": {"a": 3.02}, "LDA": {"a": 2.961}}, "doubts": ["Some of these results are doubtful; see the notes after them."], "notes_on_the_results": {"doubts": ["Of the second ending: In r²SCAN+rVV10, spin lowers the thinner slab by 182 meV for each period of step, so that method's values, which are without spin, aren't of its lowest state. The other methods weren't tried with spin."]}, "run_times": ["r²SCAN+rVV10 fit of a bulk lattice, in VASP, 3 runs (1 to 2 atoms): 104 to 517 s each on 16 vCPUs (AMD EPYC).", "PBEsol fit of a bulk lattice, in VASP, 3 runs (1 to 2 atoms): 15 to 189 s each on 16 vCPUs (AMD EPYC).", "RPBE fit of a bulk lattice, in VASP, 3 runs (1 to 2 atoms): 18 to 158 s each on 16 vCPUs (AMD EPYC, Intel Xeon).", "LDA fit of a bulk lattice, in VASP, 3 runs (1 to 2 atoms): 18 to 156 s each on 16 vCPUs (AMD EPYC).", "PBEsol relaxation of a slab, in VASP, 2 runs (35 atoms): 212 to 690 s each on 32 vCPUs (AMD EPYC).", "r²SCAN+rVV10 single point of a slab, in VASP, 2 runs (35 atoms): 928 to 1,255 s each on 32 vCPUs (AMD EPYC).", "PBEsol relaxation of a slab, in VASP, 11 runs (8 to 25 atoms): 111 to 1,452 s each on 16 vCPUs (AMD EPYC, Intel Xeon).", "r²SCAN+rVV10 single point of a slab, in VASP, 16 runs (8 to 25 atoms): 210 to 4,839 s each on 16 vCPUs (AMD EPYC, Intel Xeon).", "PBEsol single point of a slab, in VASP, 4 runs (35 atoms): 240 to 562 s each on 32 vCPUs (AMD EPYC).", "PBEsol single point of a slab, in VASP, 11 runs (8 to 25 atoms): 144 to 1,355 s each on 16 vCPUs (AMD EPYC, Intel Xeon).", "RPBE single point of a slab, in VASP, 2 runs (35 atoms): 423 to 467 s each on 32 vCPUs (AMD EPYC).", "RPBE single point of a slab, in VASP, 9 runs (8 to 24 atoms): 93 to 2,835 s each on 16 vCPUs (AMD EPYC, Intel Xeon).", "LDA single point of a slab, in VASP, 2 runs (35 atoms): 321 to 403 s each on 32 vCPUs (AMD EPYC).", "LDA single point of a slab, in VASP, 9 runs (8 to 24 atoms): 147 to 1,608 s each on 16 vCPUs (AMD EPYC, Intel Xeon)."]}